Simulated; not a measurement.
{"material": "amorphous SiO₂/largely crystalline HfO₂ with an oxide layer of 50% Sc and 50% Ta, at 10.9×10¹⁴ cations/cm²", "family": "thinner and thicker dipole layers between amorphous silica and largely crystalline hafnia", "design": {"dopant": "Ta", "codopant": "Sc", "share": 50, "cations": 12}, "added_cations_1e14_per_cm2": {"Sc": 5.44, "Ta": 5.44}, "method": "Learned potentials made this structure. NEP89 quenched the two films, and PET-MAD relaxed them, and then, with every mass set to 25 u, melted the middle of the stack at 5000 K, held it at 3200 K for 4.5 ps, cooled it to 1400 K in 9 ps and then to 100 K, and relaxed it. r²SCAN at 500 eV (PAW, Γ point, dipole correction) then relaxed it for up to 12 steps, towards 0.12 eV/Å. Atoms tagged 0 stayed where the potentials put them, and those tagged 2 moved as one body. The undoped stacks' and crystalline oxides' values were calculated beforehand in the DFT code, with the same PAW files. A threshold shift is the vacuum step of a blank, which is the same stack with a layer of HfO₂, less this stack's. The blank's layer has as many cations as this one. What HSE06 adds to the blank is taken from a blank with eight. No cell was tested for whether bonds still join the silica to the hafnia.", "check_against_measurements": "At this dose the method failed its check. With La, Al and Y, mean shifts from the blank were 0.37 V off, where predicting no shift gives 0.29, though the three came out in the measured order. From the stack with no layer, which wasn't the check's zero, they were 0.20 V off. The measured values were interpolated or scaled from other doses, and the other elements and quantities are unchecked at this one. Measured with Sc alone, in other stacks: −0.05 V for a whole film of its oxide, with fixed charge taken out (Adachi et al., ECS Transactions 11(4), 157, 2007). Measured with Ta alone, in other stacks: about +0.1 V from a cap of unknown dose (Sato et al., VLSI Symposium 2008).", "limits": "There is no silicon channel, gate metal or fixed charge, and the layer was put at the interface by hand. The potentials have no explicit long-range electrostatics. PET-MAD's energies favour large dipoles more than r²SCAN's do, so it probably exaggerates differences between layers. The slab's free faces can set its gap. The melt's height is fixed by an assumed volume for each oxide, which the added thickness mostly repeats.", "note": "This is one small glass. Its step scatters from glass to glass by 0.6 to 1.2 V, depending on the layer, so only the mean of many is a prediction. A state's shares are as the DFT code divides it among the atoms, and another division would give other shares.", "zero_of_the_shifts": "The blank only adds HfO₂ to HfO₂, which should shift nothing, yet its vacuum step lies 0.41 ± 0.05 V from that of the stack with no layer, for an unknown cause. So the zero of these shifts is unsure by about that much, and those from the blank were mostly more negative than the measured ones. This layer's mean shift is negative from the blank and positive from the stack with no layer, so the calculation doesn't show which way it moves a threshold.", "threshold_shift_of_all_cells_V": {"mean": -0.111, "standard_error": 0.075, "cells": 128, "mean_from_the_stack_with_no_layer": 0.299}, "r2SCAN": {"vacuum_step_hafnia_less_silica_eV": -1.358, "slab_gap_eV": 4.024, "highest_filled_state_shares": {"O": 0.94, "Si": 0.0, "Hf": 0.03, "Ta": 0.01, "Sc": 0.02}, "lowest_empty_state_shares": {"O": 0.41, "Si": 0.0, "Hf": 0.57, "Ta": 0.02, "Sc": 0.01}, "threshold_shift_V": 0.246, "largest_force_left_eV_per_angstrom": 0.108, "dopants": {"Sc": {"effective_coordination_number": 4.8, "oxygen_bond_angstrom": 2.064, "share_of_its_oxygens_on_Si": 0.26, "share_of_its_oxygens_on_Hf": 0.57}, "Ta": {"effective_coordination_number": 4.94, "oxygen_bond_angstrom": 1.938, "share_of_its_oxygens_on_Si": 0.19, "share_of_its_oxygens_on_Hf": 0.42}}, "Si_O_Si_bridges": 43, "oxygens_on_one_Si": 10, "O_O_bonds": 0}, "structure_from_the_learned_potentials": {"cell_angstrom": [10.5, 10.5, 31.0], "elements": "O O O Si O Si Si Si O O O O O O Si O Si Si O O O O O O Si O Si O O Si Si Si O Si O O O Si Si O O O O O O O O Si O O O Si O Si O O O O O O Si O Si O Si O Si O Si O Si O O O O O O O Hf O O O O O O Hf Hf Hf O Hf O Hf O O Hf O O O O O O O O O O Hf O O Hf O O O O Hf O Hf Hf O O O O Hf O Hf O O Hf O O O Hf Hf O O Hf Hf Hf Hf O Hf Hf O O Hf Ta O O Ta O Sc O O Ta O Ta Ta O O O O O Ta O Sc O O Sc O Sc O O Sc O O O O O Sc O O", "tags": "101000111111111001111000110001010101111100111011101011100000001001110000112112112122122211111222121211211222112211112222212112211111212222212221111111111111111111111111111111111111", "positions_angstrom": [[4.453, 8.061, 13.322], [4.009, 0.845, 5.913], [6.724, 3.628, 14.872], [4.506, 9.771, 6.028], [3.148, 3.468, 6.38], [2.521, 4.906, 6.977], [3.411, 5.193, 9.94], [9.121, 2.976, 9.418], [3.046, 10.234, 12.777], [8.524, 4.948, 13.557], [4.228, 3.067, 15.783], [7.412, 1.624, 12.43], [2.283, 4.289, 10.626], [3.654, 9.56, 15.32], [6.71, 2.657, 11.413], [4.399, 2.02, 8.273], [7.486, 9.611, 6.219], [4.627, 1.078, 9.675], [6.313, 3.994, 12.303], [3.169, 0.608, 10.3], [0.474, 4.23, 12.609], [7.993, 0.663, 6.078], [10.472, 0.589, 6.462], [8.596, 8.468, 5.805], [3.254, 9.027, 13.826], [6.107, 7.162, 11.546], [9.773, 7.464, 6.361], [3.448, 8.718, 5.317], [9.188, 4.302, 8.49], [2.218, 0.555, 11.635], [3.411, 1.947, 6.976], [5.95, 7.532, 13.107], [0.634, 7.739, 5.471], [1.129, 3.399, 11.39], [2.069, 1.305, 7.634], [0.742, 10.358, 11.634], [9.557, 8.726, 12.877], [5.767, 2.654, 15.851], [8.529, 8.904, 14.104], [7.806, 3.097, 10.318], [2.666, 6.396, 6.269], [0.243, 10.16, 8.858], [9.031, 9.162, 10.325], [5.062, 5.022, 10.17], [1.899, 2.102, 12.002], [9.349, 5.873, 6.288], [5.59, 10.215, 9.671], [10.241, 9.09, 11.485], [0.58, 8.031, 10.5], [8.902, 1.745, 8.356], [5.371, 2.079, 10.714], [9.834, 4.478, 7.002], [3.528, 6.771, 10.479], [6.941, 4.68, 13.598], [10.486, 2.911, 10.318], [1.863, 9.152, 7.157], [10.144, 7.732, 7.938], [6.03, 9.548, 5.446], [9.42, 3.087, 6.196], [0.948, 4.583, 7.151], [9.185, 1.55, 6.756], [3.348, 5.159, 8.334], [5.176, 6.656, 10.327], [7.209, 9.273, 7.782], [2.166, 7.961, 6.042], [7.347, 10.112, 17.244], [10.2, 8.678, 9.241], [6.381, 6.184, 13.97], [1.078, 0.036, 7.518], [4.611, 9.432, 7.626], [5.838, 8.989, 8.58], [5.655, 7.423, 8.969], [0.446, 4.379, 22.105], [8.51, 0.304, 21.568], [1.708, 4.31, 25.631], [9.625, 9.631, 18.992], [3.508, 4.866, 17.721], [4.146, 0.801, 25.681], [6.769, 9.594, 21.582], [7.014, 2.37, 19.928], [1.743, 2.563, 23.674], [5.891, 0.914, 22.02], [1.706, 0.81, 25.627], [6.959, 7.804, 25.632], [10.036, 5.925, 20.188], [5.584, 4.304, 24.158], [0.336, 4.306, 24.155], [8.252, 6.053, 25.255], [8.6, 7.122, 17.857], [7.968, 2.332, 21.656], [3.229, 6.986, 21.15], [1.426, 6.006, 21.264], [6.41, 2.613, 17.357], [4.149, 4.303, 25.682], [5.584, 0.802, 24.159], [9.397, 0.806, 25.683], [1.473, 9.162, 20.492], [1.745, 9.554, 23.673], [4.841, 7.22, 19.165], [9.4, 4.305, 25.681], [1.487, 1.899, 19.539], [8.156, 4.282, 21.83], [9.715, 2.557, 23.865], [3.076, 1.469, 21.664], [7.102, 6.224, 20.168], [8.25, 9.552, 25.257], [9.72, 9.558, 23.868], [4.467, 2.552, 23.868], [2.653, 10.072, 21.793], [2.681, 4.059, 21.031], [6.994, 6.055, 23.672], [9.718, 6.055, 23.862], [0.24, 7.586, 22.053], [6.147, 0.931, 18.636], [5.714, 7.87, 22.035], [10.295, 5.908, 18.089], [8.249, 2.554, 25.258], [4.469, 9.552, 23.865], [6.995, 9.549, 23.674], [6.959, 4.307, 25.628], [1.708, 7.803, 25.625], [10.316, 2.728, 18.618], [1.745, 6.051, 23.669], [8.654, 6.144, 21.572], [9.79, 2.485, 20.588], [4.469, 6.052, 23.865], [0.333, 0.808, 24.158], [3.865, 9.561, 20.274], [0.654, 0.558, 22.038], [5.37, 4.372, 22.123], [9.989, 9.445, 21.029], [1.234, 2.556, 21.458], [9.4, 7.803, 25.678], [8.371, 8.245, 21.336], [0.336, 7.804, 24.153], [5.587, 7.802, 24.158], [3.0, 6.052, 25.254], [2.999, 2.554, 25.256], [4.149, 7.802, 25.682], [4.397, 3.002, 20.975], [3.0, 9.551, 25.256], [6.992, 2.553, 23.675], [6.956, 0.803, 25.628], [5.139, 6.131, 20.987], [9.262, 10.099, 17.222], [1.916, 8.22, 14.293], [8.624, 10.344, 14.838], [10.187, 4.299, 14.398], [6.04, 7.822, 16.675], [7.925, 1.589, 14.256], [0.338, 9.701, 16.224], [2.148, 9.495, 18.058], [4.632, 6.228, 16.934], [8.809, 7.846, 15.238], [1.816, 8.507, 16.234], [2.992, 8.107, 19.278], [4.111, 5.885, 15.305], [4.714, 0.149, 17.491], [1.491, 4.307, 15.14], [0.978, 4.215, 17.863], [0.837, 7.07, 16.726], [2.558, 3.726, 16.551], [5.131, 4.47, 19.721], [5.58, 9.766, 15.996], [6.103, 1.193, 15.195], [3.33, 7.662, 17.304], [6.928, 4.214, 18.813], [9.623, 2.619, 14.663], [6.85, 7.822, 18.648], [6.581, 9.65, 19.597], [6.939, 8.728, 13.615], [2.904, 0.843, 18.402], [9.548, 5.222, 16.016], [2.078, 1.996, 17.01], [4.459, 1.784, 19.357], [6.398, 5.387, 17.248], [8.958, 4.23, 18.494], [7.88, 6.388, 16.085], [9.448, 1.408, 17.402], [1.61, 6.719, 19.262]]}, "structure_after_r2SCAN": {"cell_angstrom": [10.5, 10.5, 31.0], "elements": "O O O Si O Si Si Si O O O O O O Si O Si Si O O O O O O Si O Si O O Si Si Si O Si O O O Si Si O O O O O O O O Si O O O Si O Si O O O O O O Si O Si O Si O Si O Si O Si O O O O O O O Hf O O O O O O Hf Hf Hf O Hf O Hf O O Hf O O O O O O O O O O Hf O O Hf O O O O Hf O Hf Hf O O O O Hf O Hf O O Hf O O O Hf Hf O O Hf Hf Hf Hf O Hf Hf O O Hf Ta O O Ta O Sc O O Ta O Ta Ta O O O O O Ta O Sc O O Sc O Sc O O Sc O O O O O Sc O O", "tags": "101000111111111001111000110001010101111100111011101011100000001001110000112112112122122211111222121211211222112211112222212112211111212222212221111111111111111111111111111111111111", "positions_angstrom": [[4.759, 8.091, 13.323], [4.009, 0.845, 5.913], [6.928, 3.465, 14.78], [4.506, 9.771, 6.028], [3.148, 3.468, 6.38], [2.521, 4.906, 6.977], [3.524, 5.089, 9.925], [9.149, 2.971, 9.407], [3.252, 10.212, 12.748], [8.632, 4.884, 13.435], [4.46, 2.879, 15.658], [7.456, 1.563, 12.32], [2.446, 4.104, 10.575], [3.834, 9.479, 15.281], [6.735, 2.628, 11.365], [4.399, 2.02, 8.273], [7.486, 9.611, 6.219], [4.638, 1.069, 9.659], [6.339, 3.947, 12.275], [3.189, 0.573, 10.273], [0.577, 4.244, 12.456], [7.993, 0.663, 6.078], [10.472, 0.589, 6.462], [8.596, 8.468, 5.805], [3.474, 8.985, 13.77], [6.264, 7.019, 11.501], [9.773, 7.464, 6.361], [3.448, 8.718, 5.317], [9.188, 4.302, 8.49], [2.305, 0.467, 11.65], [3.411, 1.947, 6.976], [6.18, 7.405, 13.063], [0.634, 7.739, 5.471], [1.213, 3.309, 11.311], [2.069, 1.305, 7.634], [0.903, 10.136, 11.722], [9.894, 8.266, 12.928], [5.986, 2.45, 15.726], [8.848, 8.79, 14.056], [7.839, 3.12, 10.303], [2.666, 6.396, 6.269], [0.243, 10.16, 8.858], [9.196, 9.003, 10.453], [5.189, 4.945, 10.038], [1.873, 1.989, 12.0], [9.349, 5.873, 6.288], [5.609, 10.214, 9.664], [10.469, 8.827, 11.528], [0.783, 7.929, 10.387], [8.902, 1.745, 8.356], [5.376, 2.078, 10.688], [9.834, 4.478, 7.002], [3.641, 6.626, 10.57], [7.064, 4.567, 13.552], [10.545, 2.863, 10.248], [1.863, 9.152, 7.157], [10.144, 7.732, 7.938], [6.03, 9.548, 5.446], [9.42, 3.087, 6.196], [0.948, 4.583, 7.151], [9.185, 1.55, 6.756], [3.348, 5.159, 8.334], [5.278, 6.565, 10.303], [7.209, 9.273, 7.782], [2.166, 7.961, 6.042], [7.576, 9.993, 17.049], [10.292, 8.647, 9.254], [6.48, 6.056, 13.966], [1.078, 0.036, 7.518], [4.611, 9.432, 7.626], [5.838, 8.989, 8.58], [5.655, 7.423, 8.969], [0.686, 4.111, 21.963], [8.776, 0.034, 21.417], [1.98, 4.041, 25.484], [9.865, 9.301, 18.821], [3.705, 4.667, 17.654], [4.419, 0.532, 25.534], [7.023, 9.339, 21.434], [7.225, 2.157, 19.804], [2.015, 2.295, 23.528], [6.152, 0.651, 21.878], [1.979, 0.541, 25.481], [7.232, 7.536, 25.485], [10.275, 5.64, 20.046], [5.856, 4.035, 24.011], [0.608, 4.038, 24.009], [8.525, 5.784, 25.109], [8.77, 6.87, 17.81], [8.231, 2.072, 21.495], [3.468, 6.707, 21.039], [1.683, 5.724, 21.118], [6.632, 2.41, 17.227], [4.422, 4.034, 25.535], [5.856, 0.534, 24.012], [9.669, 0.537, 25.537], [1.746, 8.926, 20.367], [2.017, 9.286, 23.527], [5.064, 6.945, 19.043], [9.672, 4.036, 25.534], [1.742, 1.715, 19.338], [8.42, 4.011, 21.705], [9.988, 2.289, 23.719], [3.32, 1.224, 21.488], [7.329, 5.928, 20.05], [8.523, 9.284, 25.11], [9.993, 9.289, 23.721], [4.74, 2.284, 23.721], [2.923, 9.831, 21.665], [2.918, 3.813, 20.879], [7.266, 5.787, 23.526], [9.991, 5.787, 23.715], [0.482, 7.324, 21.905], [6.41, 0.717, 18.49], [5.996, 7.592, 21.89], [10.525, 5.707, 17.954], [8.522, 2.286, 25.112], [4.741, 9.283, 23.719], [7.268, 9.281, 23.528], [7.231, 4.038, 25.482], [1.981, 7.535, 25.478], [10.55, 2.494, 18.4], [2.017, 5.783, 23.522], [8.904, 5.87, 21.434], [10.026, 2.229, 20.386], [4.742, 5.784, 23.718], [0.605, 0.54, 24.011], [4.179, 9.238, 20.243], [0.908, 0.309, 21.886], [5.619, 4.099, 21.978], [10.238, 9.178, 20.859], [1.464, 2.296, 21.27], [9.673, 7.534, 25.531], [8.61, 7.979, 21.12], [0.608, 7.535, 24.006], [5.86, 7.533, 24.012], [3.272, 5.783, 25.107], [3.271, 2.286, 25.11], [4.421, 7.533, 25.535], [4.64, 2.746, 20.81], [3.273, 9.283, 25.109], [7.265, 2.284, 23.529], [7.228, 0.535, 25.482], [5.356, 5.855, 20.877], [9.489, 9.76, 17.048], [2.174, 8.099, 14.18], [9.001, 10.325, 14.433], [10.344, 4.26, 14.262], [6.252, 7.627, 16.597], [8.13, 1.51, 14.093], [0.659, 9.64, 16.097], [2.425, 9.333, 17.972], [4.816, 6.01, 16.855], [8.99, 8.099, 15.511], [2.059, 8.388, 16.136], [3.218, 7.894, 19.174], [4.173, 5.606, 15.266], [4.97, -0.055, 17.361], [1.656, 4.194, 14.959], [1.178, 4.039, 17.645], [1.027, 6.985, 16.656], [2.781, 3.628, 16.344], [5.36, 4.228, 19.573], [5.828, 9.579, 15.876], [6.335, 1.004, 15.051], [3.562, 7.487, 17.204], [7.17, 4.002, 18.665], [9.795, 2.585, 14.548], [7.048, 7.561, 18.627], [6.826, 9.426, 19.45], [7.294, 8.483, 13.562], [3.146, 0.717, 18.153], [9.729, 5.229, 15.858], [2.3, 1.887, 16.782], [4.698, 1.543, 19.204], [6.614, 5.204, 17.098], [9.189, 3.984, 18.292], [8.036, 6.337, 16.032], [9.689, 1.093, 17.295], [1.848, 6.506, 19.145]]}, "run_times": ["melt and quench of 2 cells with the learned potential PET-MAD, 64 runs (180 atoms): 2,666 to 7,675 s each on 4 vCPUs (AMD EPYC, Intel Xeon).", "r²SCAN relaxation, 128 runs (180 atoms): 144 to 955 s each on 16 vCPUs (AMD EPYC, Intel Xeon).", "HSE06 single point, 4 runs (180 atoms): 532 to 933 s each on 16 vCPUs (AMD EPYC)."]}